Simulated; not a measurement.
{"formula": "CaIrAs", "space_group": "I4_1md", "property": "optical response and colour of a metal", "method": {"name": "r²SCAN", "program": "dft", "known_error": "In our tests on 21 metals, its reflectance near 633 nm missed the measured one by 4 percentage points in the median, but by 19 to 28 in copper, TiN and AuAl₂, and in an earlier test by 38 in VN."}, "notes": ["The spectrum is that of independent particles, without local fields or spin–orbit coupling. The free electrons' damping isn't calculated, but taken as 0.1 eV. The transitions between bands are smeared by 0.1 eV, and their lifetimes, which would smooth peaks and dips, are left out.", "A reflectance is a flat surface's at normal incidence, and the colour is that of its mirror reflection in daylight. They and ε are means over polarisations. The film is free-standing and has that mean ε, and the sunlight is AM1.5G. The sphere is far smaller than the wavelength, and a value for a range is a mean over photon energy. The dip is the lowest clear local minimum from 390 to 750 nm, and its place is only rough.", "The lowest plasmon is taken as the first energy at which ε₁ rises through zero with an ε₂ under 2, or under 5 if that zero is sharp. The strongest peak of energy loss can lie far higher. Over 8 eV ε₁ often grazes zero, so the plasmon can be many eV wide, and another zero could have counted. Its energy hasn't been tested against measurement."], "values": {"unscreened_plasma_energy_of_free_electrons_eV": 2.97, "least_unscreened_plasma_energy_over_polarisations_eV": 2.74, "polarisation_of_plasmon_and_onset": "across c", "lowest_plasmon_eV": 14.97, "interband_onset_eV": null, "reflectance_percent": {"450 nm": 49, "550 nm": 50, "633 nm": 46, "650 nm": 47}, "permittivity_at_633_nm": {"ε1": -0.12, "ε2": 12}, "dip_in_reflectance": {"wavelength_nm": 620, "reflectance_percent": 45}, "interband_ε2": {"0.5 eV": 55, "0.75 eV": 37, "1 eV": 25, "1.25 eV": 26, "1.5 eV": 23, "2 eV": 13, "3 eV": 7.6, "5 eV": 5.0}, "plasmonic_quality_−ε1/ε2_at_633_nm": 0.01, "colour_CIELAB": {"L*": 76, "a*": -3, "b*": 0, "C*": 3}, "sunlight_absorbed_by_an_opaque_piece_percent": 47, "daylight_through_a_10_nm_film_percent": 31, "width_of_hyperbolic_range_eV": 0.0, "absorption_of_a_small_sphere_in_water_um2_per_um3": {"400 to 700 nm": 19, "700 to 1350 nm": 7.6}, "mean_interband_ε2_from_800_to_2500_nm": 32}, "structure": {"cell": {"a": 4.273, "c": 13.797}, "sites": [["Ca", "4a", 0, 0, 0], ["Ir", "4a", 0, 0, 0.4106], ["As", "4a", 0, 0, 0.5826]], "relaxed_in": "r²SCAN", "starting_structure": "a calculated one from the Alexandria database"}, "ground_state": {"method": "r²SCAN", "program": "dft", "energy_above_hull_meV_per_atom": 27, "magnetic_order": "none"}, "notes_on_the_results": {"notes": ["The free electrons' plasma energy is 2.97 eV (3.1 across c and 2.7 along c). The plasmon is given for light polarised across c, where the crystal conducts best. That polarisation's ε₁ first rises through zero at 1.30 eV, but with an ε₂ of 12 that is too damped to count as a plasmon. The lowest zero that is sharp, or has little loss, is the plasmon at 14.97 eV.", "Up to 8 eV, the mean ε₂ of the transitions between bands has a local peak of 6.2 at 7.4 eV. For light polarised across c, the ε₂ of the transitions between bands is already over 1 at 0.3 eV, the lowest energy that is looked at, so no onset is given. A clear window, in which it stays under 1 just above the plasmon, is looked for only where the plasmon lies under 5 eV.", "At 633 nm, by axis, ε is 4.2 + 10i across c and −8.7 + 17i along c. Depending on the polarisation, it reflects 37% across c and 63% along c, a contrast of 26 points.", "Between 0.5 and 5 eV, a small sphere of it in water absorbs with its most prominent peak at 3.76 eV, where its cross-section for each volume is 65 μm² per μm³ and ε is −1.2 + 3.5i for the polarisation that absorbs most. The sphere's plasmon needs ε₁ near −3.5 and a small ε₂.", "From 1.31 eV to 3.44 eV, ε₁ is negative for one polarisation and positive for another, and that is the widest of several such stretches. But to count as hyperbolic it has to be larger in size than ε₂ in both, and no such range is 0.05 eV wide. Within that stretch it comes nearest at 1.98 eV, where ε is 4.5 + 10i across c and −7.8 + 17i along c."]}, "run_times": {"this_property": ["r²SCAN single point with independent-particle optics (6 atoms, 512 k-points, 100 bands, k·p interpolation between the k-points): 2.6 min on 4 vCPUs (Intel Xeon)."]}}